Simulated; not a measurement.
{"formula": "TiV6Mo3", "space_group": "P2_1/m", "property": "orbital make-up of the electronic states", "method": {"name": "r²SCAN, with Löwdin's projections of the states", "program": "our DFT code", "known_error": "In our tests on 61 crystals, our DFT code and VASP agreed within 0.05 eV on a centre and 1 point on a share nine times in ten, but another choice of orbitals often changes a share by 10 to 60% of itself, and typically moves a centre by 0.1 eV, or by 0.3 for an early metal's d and 0.7 for a metal's p."}, "notes": ["Our DFT code projects the states on free atoms' orbitals, made orthogonal by Löwdin's method, and our own script averages over energy, so counts and shares are approximate.", "A shell's centre is the mean energy of the middle 80% of its filled states, over all its element's atoms, and its marks are the means around their 10% and 90% points. Its count includes its share of the bonds, so a formally empty shell has one too.", "Energies are from the Fermi level, and states are counted down to −17 eV. A shell may have gaps between its marks, so its centre is a mean and needn't be a level. Weight in a distant band can pull a mark far out, and the centre too.", "Densities of states are of both spins, and are converged to about 5%, except beside narrow peaks and in dips. Those at the Fermi level are averaged over about 0.1 eV, so beside a steep edge they take in its tail.", "The rest of the states lies in shells that aren't named, such as most elements' outer s, or in no orbital, as between the atoms. Most metals' empty p shells aren't projected on, so their neighbours' counts and shares take in part of that weight.", "The remaining notes are on the crystal's structure and ground state.", "r²SCAN can give a metal moments that are too large, or that the real one lacks, and can choose the wrong order."], "structure": {"cell": {"a": 7.541, "b": 4.286, "c": 9.2, "beta": 105.73}, "sites": [["Ti", "2e", 0.0493, 0.25, 0.3994], ["V", "2e", 0.1619, 0.25, 0.7112], ["V", "2e", 0.3511, 0.25, 0.2986], ["V", "2e", 0.552, 0.25, 0.9011], ["V", "2e", 0.737, 0.25, 0.4954], ["V", "2e", 0.8556, 0.25, 0.7913], ["V", "2e", 0.9468, 0.25, 0.0951], ["Mo", "2e", 0.2448, 0.25, 0.0056], ["Mo", "2e", 0.4514, 0.25, 0.6016], ["Mo", "2e", 0.6513, 0.25, 0.1975]], "relaxed_in": "r²SCAN", "starting_structure": "a calculated one from the Alexandria database"}, "values": {"filled_shells": {"Ti 3d": {"electrons_per_atom": 2.9, "centre_eV": -1.32, "lower_mark_eV": -3.0, "upper_mark_eV": -0.3}, "V 3d": {"electrons_per_atom": 3.9, "centre_eV": -1.47, "lower_mark_eV": -3.2, "upper_mark_eV": -0.3}, "Mo 4d": {"electrons_per_atom": 5.4, "centre_eV": -2.18, "lower_mark_eV": -3.7, "upper_mark_eV": -0.6}}, "states_at_the_fermi_level_per_eV_per_atom": 1.03, "mean_states_per_eV_per_atom_in_ranges_from_the_fermi_level": {"−1.5 to 0 eV": 1.48, "−0.3 to 0 eV": 1.26, "0 to 0.3 eV": 0.95, "0 to 1.5 eV": 0.71}, "shares_at_the_fermi_level_percent": {"V 3d": 59, "Mo 4d": 15, "Ti 3d": 10, "the rest": 15}, "states_at_the_fermi_level_per_eV_per_atom_of_its_element": {"Ti 3d": 1.03, "V 3d": 1.01, "Mo 4d": 0.52}}, "ground_state": {"method": "r²SCAN", "program": "our DFT code", "energy_above_hull_meV_per_atom": 29, "magnetic_order": "antiferromagnetic"}, "notes_on_the_results": {"notes": ["Within 1.5 eV of the Fermi level the density of states, per eV and atom and averaged over about 0.1 eV, is highest (1.73) at −0.55 eV. Within 1.5 eV of the Fermi level it is lowest (0.55) at +0.70 eV."]}, "run_times": {"this_property": ["Our DFT code, r²SCAN single point with density of states (20 atoms, 160 k-points, 1,080-point k-mesh for the density of states, spin-polarised): 11 min on 16 vCPUs (AMD EPYC)."]}}